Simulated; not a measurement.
{"formula": "RbY(TeO3)2", "space_group": "Pnma", "property": "relaxed structure and ground state", "method": {"name": "r²SCAN", "program": "VASP 6.6.1", "in_general": "The crystal is relaxed with density functional theory in VASP, a plane-wave PAW code, using r²SCAN, a meta-GGA functional, with spin. DFT starts from a learned potential's guess (PET-MAD or PET-OMat) where that lies near the starting structure, and from the starting structure too where the guess goes far. A few collinear magnetic orders are tried wherever a moment survives, and the relaxation keeps the starting symmetry unless such an order lowers it. All this is at 0 K, for perfectly ordered crystals, without zero-point energy, spin–orbit coupling, a Hubbard U or long-range dispersion forces. VASP gives the energies, forces and stresses, and our own optimiser moves the atoms and the cell, with the stress corrected for the finite cutoff."}, "values": {"volume_Å3_per_atom": 18.17, "density_g_per_cm3": 4.8, "formation_energy_eV_per_atom": -2.054, "cohesive_energy_eV_per_atom": 4.68, "band_gap_eV": 3.49, "least_direct_gap_eV": 3.49, "magnetic_order": "none"}, "structure": {"cell": {"a": 13.821, "b": 6.054, "c": 8.685}, "sites": [["Rb", "4c", 0.1337, 0.25, 0.0045], ["Y", "4c", 0.4071, 0.25, 0.7882], ["Te", "4c", 0.1953, 0.25, 0.5069], ["Te", "4c", 0.4233, 0.25, 0.2164], ["O", "4c", 0.3271, 0.25, 0.5579], ["O", "4c", 0.478, 0.25, 0.0207], ["O", "8d", 0.0079, 0.5146, 0.8], ["O", "8d", 0.1987, 0.0135, 0.3699]], "relaxed_in": "r²SCAN", "starting_structure": "a measured one from the Crystallography Open Database", "before_relaxation": {"space_group": "Pnma", "cell": {"a": 13.728, "b": 6.041, "c": 8.632}, "sites": [["Rb", "4c", 0.1349, 0.25, 0.0065], ["Y", "4c", 0.4079, 0.25, 0.7876], ["Te", "4c", 0.1952, 0.25, 0.5048], ["Te", "4c", 0.4224, 0.25, 0.2177], ["O", "4c", 0.3275, 0.25, 0.5574], ["O", "4c", 0.4779, 0.25, 0.0215], ["O", "8d", 0.0092, 0.5141, 0.8013], ["O", "8d", 0.1981, 0.0138, 0.3682]]}}, "measured": ["Measured at 298 K: a = 13.728 Å, b = 6.041 Å and c = 8.632 Å (Kim et al., Inorganic Chemistry, 2014; COD 4341955). The relaxed volume is 1.5% larger. In the measured cell, the relaxed fractional coordinates put every atom within 0.03 Å of its measured place."], "notes_on_the_results": {"notes": ["Relaxed RbY(TeO₃)₂: space group Pnma, 40 atoms in the primitive cell, 18.17 Å³ per atom, 4.80 g/cm³", "Neighbours: Rb has 10 O (8 at 2.96 to 3.11 and 2 at 3.60 Å) [1 more O at 4.27 Å]. Y has 6 O at 2.24 to 2.29 Å [YO₆ octahedron]. Te1 and Te2 have 3 O at 1.86 to 1.87 Å [TeO₃ trigonal pyramid]. O1 and O3 have 1 Te at 1.86 to 1.87 Å, 1 Y at 2.26 to 2.29 Å and 2 Rb at 2.96 to 3.11 Å. O2 has 1 Te at 1.86 Å and 1 Y at 2.24 Å. O4 has 1 Te at 1.86 Å, 1 Y at 2.28 Å and 2 Rb at 3.05 and 3.60 Å. The shortest Rb–Te distance is 3.79 Å and Rb–Y 3.94 Å.", "Formation energy: −2.054 eV per atom, from bcc Rb (space group Im-3m), hcp Y (space group P6_3/mmc, ferromagnetic in r²SCAN, unlike the real metal; the moments lower it by about 40 meV per atom), trigonal Te (space group P3_121) and O₂ molecules.", "Magnetism: no moments survive from a start with parallel spins.", "Band gap (r²SCAN): 3.49 eV, direct, at Γ."]}, "run_times": {"this_calculation": ["The learned potential PET-MAD, first guess at the structure, which DFT may not use (40 atoms): 11 s on 4 vCPUs (Intel Xeon).", "VASP, r²SCAN single point (40 atoms, 8 k-points, spin-polarised, light settings): 25 min on 4 vCPUs (AMD EPYC).", "VASP, r²SCAN single point (40 atoms, 36 k-points): 11 min on 16 vCPUs (AMD EPYC).", "The learned potential PET-OMat, finite-difference Hessian to precondition DFT's relaxation (40 atoms): 17 s on 4 vCPUs (AMD EPYC).", "VASP, r²SCAN relaxation (40 atoms, 8 k-points, 5 steps): 29 min on 16 vCPUs (Intel Xeon).", "VASP, r²SCAN single point with band energies (40 atoms, 12 k-points, bands at 87 k-points): 44 min on 16 vCPUs (AMD EPYC).", "Together these used 24 vCPU-hours."]}}